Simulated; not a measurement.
{"material": "rock-salt MgO with 8 Be for Mg in 16 formula units, in the lowest arrangement found, stress-free", "wanted": "its permittivity, soft modes and gap, as a capacitor's dielectric", "series": ["rock-salt MgO with n times 1 Be for Mg, in the lowest arrangement found, stress-free: the share changes"], "method": "Plane-wave PAW DFT in VASP 6.6.1 (a patched build, r10), at 0 K and without spin, in a neutral periodic cell, Mg₈Be₈O₁₆. It has a cutoff of 600 eV, mostly the GW potentials, a correction for Pulay stress, and 16 k-points, moved a quarter of a step off Γ. The learned potential PET-MAD relaxed all 40 distinct arrangements of the added and missing atoms. It then searched for distortions from 259 shaken starts, and PBEsol relaxed its lowest 4 minima and went on from the lowest. As each Be can leave its site in many ways, the stress-free cell at first had three searches, of which a later one replaced the first only if PBEsol put it 3 meV per formula unit lower. As the cell repeats, its added Be atoms form an endless network of sites under 4 Å apart. Each functional relaxed the atoms and the lattice itself, and went on downhill wherever a vibration at Γ was unstable, alone or with a strain, whose stiffness was taken from the learned potential. So only distortions with this cell's period were tried. PBEsol then relaxed the cell again from the lowest minimum of at least eight more searches, each four times as long as the first and from another seed. Its lowest may have another arrangement of the atoms, and the other functionals went on from that one. Lower forms may remain. Force constants are by central differences: along all 93 directions in PBEsol, and along the soft and polar ones (7 in r²SCAN+rVV10 and 7 in the LDA) in the others, with PBEsol's between the rest. Optical permittivities and Born charges are by perturbation theory, which VASP doesn't have for meta-GGAs. So each permittivity that is labelled r²SCAN+rVV10 has that functional's structure and forces, but PBEsol's optical part and Born charges on that structure. For fields of 1 MV/cm, the atoms are relaxed at fixed strain under the field's forces on their zero-field Born charges, with the symmetry that the field leaves. Gaps are on a finer mesh through Γ. A hybrid's is for the r²SCAN+rVV10 structure, as PBEsol's gap there plus the hybrid's change from it on a coarse mesh. The dielectric-dependent hybrid is PBE0 with its share of exact exchange set to 1 over PBEsol's mean optical permittivity there.", "definitions": "Permittivities are relative and at fixed strain, for one domain with classical ions at 0 K, and have no part from moving walls, hopping defects or carriers. a, b and c are the conventional axes of the ideal rock-salt structure, as this cell deforms them. Where it shears them, values along a, b and c are along the three perpendicular directions that lie nearest to them. A mean is a third of the trace. A numerical range is for every force constant being 0.1 eV/Å² stiffer or softer, and a permittivity is given as over a value where a direction that carries a dipole is too flat to resolve. The permittivity between two fields is the change in electric displacement over the change in field, each applied to the relaxed cell. An axis's soft mode is the lowest transverse vibration that gives at least a tenth of the ions' permittivity along it, or else the one that gives most. Where several give about a tenth, a slight change in the forces can change which that is. A negative frequency is an imaginary one. A polar distortion is one that allows a polarisation which the ions on their ideal sites wouldn't, and may be only a dopant's off-centring. Shifts are from the nearest ideal sites, less the anions' mean shift. Their polarisation has no part from the electrons, and includes that of the atoms that move around a dopant or vacancy, which isn't ferroelectricity. Space groups hold within 0.012 Å, and coordinations are Hoppe's effective ones. A cell's framework is the bonds of the cations on Mg's sites, up to 1.3 times each one's mean length. The cell counts as its phase while it keeps most of the ideal framework's bonds, gains few others, and keeps roughly its shape, so it may be tilted, distorted, or rebuilt around a dopant.", "known_errors": ["Against measurements, where the first method is judged by marks that were set beforehand. In these checks alone, a cell with any polar distortion counts as having a 1/ε of 0, since none of the measured crystals is ferroelectric.", "1/ε of rock-salt oxides at room temperature, in r²SCAN+rVV10, PBEsol and the LDA: 4 values are off by a mean 20%, 32% and 29%, or with signs −18%, −32% and −27% (mark 20%). That passes.", "1/ε between undoped oxides or their axes, in r²SCAN+rVV10, PBEsol and the LDA: 20 changes are off by 23%, 24% and 26% of their mean size (mark 50%); the sign is right in 20, 20 and 20 of 20 (mark 80%). That passes. Scored again afterwards, with each polar cell's own permittivity: 20 changes are off by 24%, 26% and 26% of their mean size; the sign is right in 20, 19 and 20 of 20.", "1/ε with doping or alloying, in rutile, perovskites and MgO, where Al in rutile has only a sign, in r²SCAN+rVV10, PBEsol and the LDA: 7 changes are off by 132%, 122% and 136% of their mean size (mark 50%); the sign is right in 8, 5 and 7 of 10 (mark 80%). That misses. Scored again afterwards, with each polar cell's own permittivity: 7 changes are off by 62%, 72% and 63% of their mean size; the sign is right in 8, 6 and 7 of 10.", "The permittivity in a field has no check against measurements for such oxides.", "Undoped oxides' soft modes at room temperature, in r²SCAN+rVV10, PBEsol and the LDA: 11 values are off by a mean 17%, 27% and 15%, or with signs −14%, −27% and −9% (mark 15%). That misses.", "Undoped oxides' lattice constants at room temperature, in r²SCAN+rVV10, PBEsol and the LDA: 12 values are off by a mean 0.2%, 0.3% and 1.2%, or with signs −0.2%, −0.3% and −1.2% (mark 0.5%). That passes.", "Undoped oxides' optical permittivity, which for the first method is PBEsol's on its structure, in r²SCAN+rVV10, PBEsol and the LDA: 7 values are off by a mean 15%, 16% and 15%, or with signs 15%, 16% and 15% (mark 10%). That misses.", "Undoped oxides' gaps, mostly optical ones, in HSE06, the dielectric-dependent hybrid, r²SCAN+rVV10, PBEsol and the LDA: 18 values are off by a mean 8%, 6%, 29%, 42% and 40%, or with signs −2.6%, 3.0%, −29%, −42% and −40% (mark 10%); 11 changes are off by 38%, 20%, 38%, 48% and 43% of their mean size (mark 50%); the sign is right in 10, 11, 10, 9 and 10 of 11 (mark 80%). That passes.", "Measured films of about Mg₁₃Be₃O₁₆ have a permittivity of 18 (Lee and others), nearly twice MgO's, which this method misses: r²SCAN+rVV10 gives about 9.6, against MgO's 9.5.", "A finer k-mesh moved a soft mode's force constant by up to 0.1 eV/Å² in rutile, anatase and SrTiO₃, which is about 3% of a permittivity of 100, and 30% of one of 1,000. Equivalent axes can differ by as much. Four cases were repeated whole on finer meshes, which moved their gaps by under 1%.", "In the first 63 repeats in Quantum ESPRESSO, with other potentials, PBEsol's 1/ε differed by a median 3%. Soft crystals differed more: KTaO₃'s permittivity was about 330 here and 2,500 there, and BaO's 109 and 75.", "A doped cell is one arrangement, and not an average over them. So the arrangement, and the cell's shape, can decide the sign of a change, and of a trend with the share.", "The learned potential slightly favours polar forms. Of the first 135 cells that were searched again from another seed, two ended lower, by 1 and 4 meV per formula unit. "], "doubts": ["Some of these results are doubtful; see the notes after them."], "static_permittivity_along_a_b_c": {"r²SCAN+rVV10": [8.63, 8.6, 8.63], "PBEsol": [8.83, 8.29, 8.83], "LDA": [8.41, 8.01, 8.41]}, "mean_static_permittivity": {"r²SCAN+rVV10": 8.62, "PBEsol": 8.65, "LDA": 8.27}, "optical_permittivity_along_a_b_c": {"PBEsol on the r²SCAN+rVV10 structure": [2.99, 3.01, 2.99], "PBEsol": [3.0, 3.01, 3.0], "LDA": [2.97, 2.97, 2.97]}, "along c (the most polarisable axis in PBEsol)": {"static_permittivity's_numerical_range": {"r²SCAN+rVV10": [8.57, 8.7], "PBEsol": [8.76, 8.91], "LDA": [8.34, 8.47]}, "permittivity_between_fields_of_±1_MV_per_cm": {"r²SCAN+rVV10": 8.63, "PBEsol": 8.83, "LDA": 8.41}, "polarisation_gained_in_each_field_uC_per_cm2": {"r²SCAN+rVV10": [0.68, 0.68], "PBEsol": [0.69, 0.69], "LDA": [0.66, 0.66]}, "energy_stored_in_each_field_J_per_cm3": {"r²SCAN+rVV10": [0.34, 0.34], "PBEsol": [0.35, 0.35], "LDA": [0.33, 0.33]}}, "soft_mode_along_a_b_c_per_cm": {"r²SCAN+rVV10": [259, 126, 259], "PBEsol": [201, 128, 201], "LDA": [205, 127, 205]}, "its_share_of_the_ions'_permittivity": {"r²SCAN+rVV10": [0.21, 0.3, 0.21], "PBEsol": [0.11, 0.26, 0.11], "LDA": [0.11, 0.27, 0.11]}, "the_cell's_lowest_and_highest_optical_vibration_per_cm": {"PBEsol": [128, 921]}, "gap_eV": {"r²SCAN+rVV10": 5.54, "PBEsol": 4.74, "LDA": 4.93, "HSE06": 6.66, "dielectric-dependent hybrid": 8.24}, "dielectric-dependent_hybrid's_share_of_exact_exchange": 0.334, "space_group": {"r²SCAN+rVV10": "I4_1/a", "PBEsol": "I4_1/a", "LDA": "I4_1/a"}, "a_b_c_A": {"r²SCAN+rVV10": [4.281, 3.963, 4.281], "PBEsol": [4.293, 3.987, 4.293], "LDA": [4.246, 3.953, 4.246]}, "angles_deg": {"r²SCAN+rVV10": [90.0, 90.0, 90.0], "PBEsol": [90.0, 90.0, 90.0], "LDA": [90.0, 90.0, 90.0]}, "volume_per_formula_unit_A3": {"r²SCAN+rVV10": 18.15, "PBEsol": 18.37, "LDA": 17.82}, "mean_polar_shift_of_Mg_along_a_b_c_A": {"r²SCAN+rVV10": [0.0, 0.0, 0.0], "PBEsol": [0.0, 0.0, 0.0], "LDA": [0.0, 0.0, 0.0]}, "what_explains_them_in_r²SCAN+rVV10": {"by_element": {"Mg": {"mean_bond_A": 2.02, "shortest_bond_A": 1.96, "coordination": 4.7, "largest_shift_A": 0.55, "mean_PBEsol_born_charge_along_a_b_c_e": [1.98, 1.82, 1.98]}, "Be": {"mean_bond_A": 1.653, "shortest_bond_A": 1.606, "coordination": 4.0, "largest_shift_A": 1.25, "mean_PBEsol_born_charge_along_a_b_c_e": [1.76, 1.87, 1.76]}, "O": {"largest_shift_A": 1.45, "mean_PBEsol_born_charge_along_a_b_c_e": [-1.87, -1.84, -1.87]}}, "framework's_bonds": {"ideal": 96, "lost": 24, "new": 0}, "valence_edge": {"over_the_mean_potential_at_the_oxygen_cores_eV": 121.28, "elements'_shares": {"O": 0.94, "Be": 0.06}}, "conduction_edge": {"over_the_mean_potential_at_the_oxygen_cores_eV": 126.82, "elements'_shares": {"O": 0.57, "Mg": 0.34, "Be": 0.08}}}, "changes": {"from": "rock-salt MgO, stress-free", "1000 over the mean static permittivity": {"r²SCAN+rVV10": 10.3, "PBEsol": 16.5, "LDA": 14.6, "methods_agree_on_the_sign": "yes"}, "the permittivity between fields of ±1 MV/cm along the most polarisable axis": {"r²SCAN+rVV10": -0.84, "PBEsol": -1.27, "LDA": -0.99, "methods_agree_on_the_sign": "yes"}, "the gap, in eV": {"r²SCAN+rVV10": -0.21, "PBEsol": 0.09, "LDA": -0.11, "HSE06": 0.0, "dielectric-dependent hybrid": 0.13, "methods_agree_on_the_sign": "no"}}, "r²SCAN+rVV10_structure": {"cell_A": [[4.281, 3.963, 4.281], [4.281, 3.963, -4.281], [-4.281, 3.963, -4.281]], "fractional_positions": {"Mg": "0.3107 0.0188 0.8070; 0.0643 0.4812 0.5680; 0.5680 0.2463 0.7992; 0.5758 0.9812 0.5795; 0.8070 0.2537 0.5758; 0.7992 0.5188 0.7955; 0.5795 0.7463 0.3107; 0.7955 0.7537 0.0643", "Be": "0.8044 0.3301 0.2027; 0.0921 0.8301 0.9905; 0.1723 0.1484 0.0921; 0.9905 0.8516 0.5706; 0.2027 0.3516 0.2829; 0.2829 0.6699 0.3845; 0.5706 0.1699 0.1723; 0.3845 0.6484 0.8044", "O": "0.8261 0.1100 0.3887; 0.0688 0.2605 0.8109; 0.9863 0.3126 0.1263; 0.5793 0.9921 0.0688; 0.2487 0.8900 0.1861; 0.5641 0.4921 0.5536; 0.1263 0.6100 0.1889; 0.1889 0.6874 0.5489; 0.3062 0.2395 0.5641; 0.3887 0.1874 0.2487; 0.8109 0.0079 0.8214; 0.5536 0.7605 0.7957; 0.1861 0.8126 0.8261; 0.7957 0.5079 0.3062; 0.5489 0.3900 0.9863; 0.8214 0.7395 0.5793"}}, "notes_on_the_results": {"doubts": ["From some starts the learned potential relaxed the rock-salt cell into another structure, which it put about 142 meV per formula unit lower, so that cell is probably only metastable.", "The rock-salt cell is far from the ideal phase, since no element of its cations has a mean coordination of over 4.7."]}, "run_times": ["a search with the learned potential PET-MAD, 5 runs (8 to 32 atoms): 26 to 318 s each on 16 vCPUs (AMD EPYC, Intel Xeon).", "a search with the learned potential PET-MAD, 26 runs (32 atoms): 247 to 479 s each on 32 vCPUs (AMD EPYC, Intel Xeon).", "PBEsol relaxation in VASP, 29 runs (32 atoms): 34 to 1,205 s each on 32 vCPUs (AMD EPYC, Intel Xeon).", "PBEsol forces on displaced atoms in VASP, 16 runs (32 atoms): 349 to 749 s each on 32 vCPUs (AMD EPYC).", "r²SCAN+rVV10 relaxation in VASP, 3 runs (32 atoms): 216 to 565 s each on 32 vCPUs (AMD EPYC, Intel Xeon).", "PBEsol permittivity and Born charges by perturbation theory in VASP, 4 runs (32 atoms): 295 to 376 s each on 32 vCPUs (AMD EPYC, Intel Xeon).", "r²SCAN+rVV10 forces on displaced atoms in VASP, 12 runs (32 atoms): 296 to 578 s each on 32 vCPUs (AMD EPYC, Intel Xeon).", "r²SCAN+rVV10 relaxation under constant forces in VASP, 3 runs (32 atoms): 419 to 997 s each on 32 vCPUs (AMD EPYC, Intel Xeon).", "PBEsol relaxation under constant forces in VASP, 3 runs (32 atoms): 86 to 135 s each on 32 vCPUs (AMD EPYC).", "LDA relaxation in VASP, 3 runs (32 atoms): 36 to 125 s each on 32 vCPUs (AMD EPYC, Intel Xeon).", "LDA forces on displaced atoms in VASP, 6 runs (32 atoms): 83 to 362 s each on 32 vCPUs (AMD EPYC).", "LDA permittivity and Born charges by perturbation theory in VASP, 2 runs (32 atoms): 272 to 303 s each on 32 vCPUs (AMD EPYC, Intel Xeon).", "LDA relaxation under constant forces in VASP, 3 runs (32 atoms): 69 to 132 s each on 32 vCPUs (AMD EPYC, Intel Xeon).", "r²SCAN+rVV10 levels on a fine mesh in VASP (32 atoms): 255 s on 32 vCPUs (AMD EPYC).", "PBEsol levels on a fine mesh in VASP, 3 runs (32 atoms): 70 to 109 s each on 32 vCPUs (AMD EPYC, Intel Xeon).", "LDA levels on a fine mesh in VASP (32 atoms): 70 s on 32 vCPUs (Intel Xeon).", "HSE06 single point in VASP, 4 runs (8 to 32 atoms): 30 to 574 s each on 32 vCPUs (AMD EPYC).", "dielectric-dependent hybrid single point in VASP (32 atoms): 432 s on 32 vCPUs (AMD EPYC).", "a relaxation with the learned potential PET-MAD (32 atoms): 30 s on 8 vCPUs (Intel Xeon).", "PBEsol relaxation in VASP, 4 runs (8 to 16 atoms): 9 to 29 s each on 16 vCPUs (AMD EPYC, Intel Xeon).", "PBEsol forces on displaced atoms in VASP (16 atoms): 86 s on 16 vCPUs (AMD EPYC).", "r²SCAN+rVV10 relaxation in VASP, 2 runs (8 to 16 atoms): 57 to 439 s each on 16 vCPUs (AMD EPYC, Intel Xeon).", "PBEsol permittivity and Born charges by perturbation theory in VASP (16 atoms): 111 s on 16 vCPUs (Intel Xeon).", "r²SCAN+rVV10 forces on displaced atoms in VASP (16 atoms): 383 s on 16 vCPUs (AMD EPYC).", "LDA relaxation in VASP, 2 runs (8 to 16 atoms): 5 to 36 s each on 16 vCPUs (Intel Xeon).", "LDA forces on displaced atoms in VASP (16 atoms): 42 s on 16 vCPUs (AMD EPYC).", "PBEsol levels on a fine mesh in VASP, 2 runs (8 to 16 atoms): 25 to 38 s each on 16 vCPUs (AMD EPYC, Intel Xeon)."]}